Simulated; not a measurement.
{"material": "amorphous Ge₃₂Si₂₉Te₃₉", "family": "selector and phase-change alloys", "design": {"base": "Si", "second": "Ge", "second_percent": 32, "third": "Te", "third_percent": 39, "fourth": null, "fourth_percent": 0}, "nominal_atomic_percent": {"Ge": 32.0, "Si": 29.0, "Te": 39.0}, "method": "One cell of this glass, which learned potentials quenched from the melt and DFT then relaxed. One cell's values scatter about the glass's. The melts were cooled under a load, which was chosen to bring six trial glasses near their measured densities. So fast a quench leaves more disorder than a real glass has, and the composition may really crystallise or unmix. VASP then calculated the cells in r²SCAN+rVV10 at one k-point, without spin. A cell counts as relaxed if no force is over 0.15 eV/Å. A learned potential proposes how the ions follow a strain or a field, and directions in which it slides are pinned. That can leave one cell's modulus a fifth too high. The moduli are Voigt's averages, an upper bound. Neighbours are counted within 0.4 Å of the sum of their covalent radii but not across four-membered rings, and their means are over the atoms. The mean bond length averages each kind of bond's median. The formation energy is from the elements' crystals and molecules, whose runs had their own cutoff and k-meshes, with no correction. The electrons' responses are plain r²SCAN's. The spectrum is of independent electrons on a finer mesh, with the empty bands raised by HSE06's shift. Tauc's line is fitted where α is 100,000 to 400,000 per cm. The index is at 1550 nm, from that spectrum alone. The index leaves out the defects' absorption, below the Tauc gap or under 0.25 eV in r²SCAN. A nearly gapless cell's index can be a fifth from the others'.", "check_against_measurements": {"summary": "Against measurements on chalcogenide films and glasses, this method's mean error, and its root-mean-square error in a change, were: density 3% low and 4% (32 cases, and 1 with no value); Young's modulus 14% low and 20% (32 cases); index 7% high and 11% (18 cases); dielectric constant κ 4% high and 24% (8 cases, and 2 with no value); Tauc gap 22% low and 29% (27 cases). Over amorphous materials of all sorts, they were 1% high and 2% for 50 bond lengths, and 1% high and 13% for 53 coordination numbers. Between like materials the Tauc gap did no better than predicting no change. There were too few cases to judge dielectric constant κ. No formation energy or thermal conductivity was compared.", "properties": {"density": {"bar": "met", "least_change_taken_as_resolved": "10%"}, "Young's modulus": {"bar": "missed, with an error in a change of 20%, against a bar of 13% and 44% for predicting no change", "least_change_taken_as_resolved": "22%"}, "refractive index": {"bar": "missed, with an error in a change of 11%, against a bar of 3.5% and 22% for predicting no change", "least_change_taken_as_resolved": "13%"}, "mean bond length": {"bar": "missed, with an error in a change of 2.7% among films, against a bar of 2% and 22% for predicting no change", "least_change_taken_as_resolved": "4%"}, "mean coordination number": {"bar": "missed, with an error in a change of 13% (15% among films), against a bar of 10% and 69% for predicting no change", "least_change_taken_as_resolved": "17%"}}, "failed": {"Tauc gap, between like materials": "an error in a change of 29%, against a bar of 9% and 24% for predicting no change"}}, "atoms_in_the_cell": {"Ge": 32, "Si": 29, "Te": 39}, "density_g_per_cm3": 4.718, "youngs_modulus_gpa": 38.846, "mean_coordination": 3.22, "mean_bond_length_angstrom": 2.535, "formation_energy_ev_per_atom": 0.09, "static_dielectric_constant": 17.741, "refractive_index": 3.984, "tauc_gap_ev": 0.74, "bulk_modulus_gpa": 25.97, "shear_modulus_gpa": 15.53, "electronic_dielectric_constant": 12.893, "hse06_gap_between_levels_at_gamma_ev": 0.879, "failures": [], "structure_from_the_learned_potential": {"cubic_cell_side_angstrom": 14.214, "positions_angstrom": {"Ge": [[4.093, 9.942, 4.677], [2.844, 11.826, 3.528], [3.457, 4.052, 10.899], [11.075, 1.261, 8.575], [12.996, 2.551, 1.185], [8.617, 8.178, 6.253], [7.265, 11.533, 10.961], [2.431, 4.718, 8.654], [10.859, 3.829, 1.589], [5.389, 0.917, 11.841], [2.754, 3.432, 4.526], [11.825, 6.042, 5.17], [4.448, 7.846, 1.568], [7.71, 9.284, 12.143], [12.017, 4.406, 8.314], [10.94, 9.425, 1.276], [11.72, 9.84, 4.932], [8.13, 8.458, 3.833], [1.018, 11.369, 5.157], [2.206, 1.933, 14.117], [7.535, 2.862, 9.125], [1.225, 13.9, 0.406], [2.925, 11.016, 6.712], [0.321, 1.479, 6.38], [9.08, 8.565, 14.115], [10.769, 7.923, 12.488], [9.442, 0.932, 12.12], [2.879, 7.761, 4.754], [8.756, 12.166, 3.327], [11.426, 12.007, 6.059], [12.312, 6.357, 9.881], [0.734, 3.941, 0.114]], "Si": [[11.048, 4.035, 6.149], [7.999, 10.361, 7.175], [9.02, 6.426, 2.914], [0.282, 8.548, 2.341], [4.269, 11.275, 14.179], [12.497, 10.771, 14.196], [4.919, 4.469, 13.873], [14.056, 9.339, 4.593], [5.914, 5.995, 1.127], [8.694, 4.081, 6.026], [9.944, 10.042, 3.329], [4.392, 2.45, 0.726], [11.017, 8.036, 6.279], [8.231, 6.446, 0.731], [1.82, 8.061, 8.339], [4.566, 2.881, 3.015], [5.835, 9.281, 3.072], [12.77, 14.158, 12.421], [11.778, 12.996, 14.173], [3.551, 13.907, 4.486], [8.057, 4.51, 3.831], [0.904, 7.84, 6.154], [11.302, 5.946, 2.829], [2.285, 7.256, 2.536], [5.841, 4.832, 3.188], [2.268, 11.859, 1.187], [0.549, 10.244, 0.695], [3.968, 9.026, 13.763], [12.462, 7.521, 1.529]], "Te": [[6.254, 11.358, 1.57], [10.466, 13.787, 4.484], [5.733, 0.803, 3.906], [2.127, 10.404, 9.14], [13.797, 12.962, 6.823], [13.114, 14.032, 1.86], [9.047, 2.413, 2.85], [12.733, 6.412, 13.458], [4.906, 6.114, 5.226], [2.478, 1.684, 11.502], [12.371, 8.5, 8.314], [7.945, 5.958, 7.584], [9.958, 11.562, 8.201], [12.081, 10.096, 11.799], [7.869, 1.843, 6.718], [1.637, 1.103, 3.611], [13.573, 2.368, 8.928], [4.715, 12.234, 11.843], [7.025, 11.783, 5.352], [1.386, 4.863, 2.626], [5.439, 7.935, 12.054], [6.031, 3.958, 11.637], [6.185, 10.179, 8.877], [9.037, 7.592, 10.568], [0.026, 5.491, 6.038], [2.798, 5.553, 12.981], [3.569, 13.542, 6.996], [7.554, 0.331, 10.172], [0.813, 6.472, 10.061], [10.086, 3.343, 10.008], [12.481, 2.384, 4.874], [4.023, 6.891, 8.431], [9.286, 4.494, 13.725], [6.157, 0.784, 0.181], [1.563, 9.011, 12.931], [0.693, 12.907, 12.188], [12.654, 2.413, 12.737], [11.169, 13.602, 10.596], [9.321, 13.237, 0.011]]}}, "structure_relaxed_by_dft": {"cubic_cell_side_angstrom": 14.189, "positions_angstrom": {"Ge": [[4.128, 9.885, 4.704], [2.826, 11.747, 3.533], [3.752, 4.111, 10.856], [10.842, 1.724, 8.307], [12.939, 2.598, 1.051], [8.565, 8.147, 6.23], [7.518, 11.486, 10.908], [2.6, 4.641, 8.585], [10.829, 3.87, 1.56], [5.308, 0.446, 12.058], [2.704, 3.344, 4.562], [11.685, 5.932, 5.163], [4.427, 7.818, 1.642], [7.681, 9.362, 12.256], [12.58, 4.563, 7.973], [10.922, 9.491, 1.286], [11.685, 9.806, 4.936], [8.151, 8.474, 3.811], [1.046, 11.322, 5.214], [2.176, 1.885, 14.073], [7.169, 2.995, 9.092], [1.125, 13.839, 0.277], [2.981, 11.011, 6.738], [0.368, 1.353, 6.373], [9.136, 8.528, 14.088], [10.761, 7.898, 12.375], [9.207, 1.193, 11.909], [2.889, 7.687, 4.877], [8.736, 12.316, 3.351], [11.42, 11.936, 6.136], [12.253, 6.171, 9.847], [0.72, 3.94, 0.01]], "Si": [[11.062, 3.844, 6.22], [7.949, 10.304, 7.181], [8.998, 6.407, 2.929], [0.3, 8.548, 2.387], [4.26, 11.242, 0.082], [12.477, 10.793, 14.131], [4.935, 4.488, 13.906], [14.019, 9.341, 4.616], [5.921, 5.984, 1.202], [8.688, 4.026, 6.079], [9.907, 10.145, 3.338], [4.311, 2.501, 0.785], [10.971, 7.972, 6.254], [8.214, 6.454, 0.752], [1.847, 8.02, 8.378], [4.574, 2.871, 3.074], [5.856, 9.245, 3.082], [12.569, 14.184, 12.204], [11.676, 12.985, 13.985], [3.578, 13.832, 4.441], [8.093, 4.481, 3.879], [0.857, 7.845, 6.221], [11.277, 5.961, 2.817], [2.29, 7.216, 2.639], [5.864, 4.81, 3.257], [2.225, 11.861, 1.182], [0.534, 10.233, 0.717], [3.918, 9.014, 13.831], [12.433, 7.569, 1.567]], "Te": [[6.373, 11.215, 1.501], [10.503, 13.789, 4.63], [5.771, 0.738, 3.801], [2.115, 10.38, 9.164], [13.819, 12.807, 6.95], [13.01, 14.06, 1.725], [9.068, 2.389, 2.816], [12.727, 6.405, 13.495], [4.965, 6.047, 5.326], [2.917, 1.562, 11.487], [12.327, 8.378, 8.32], [8.031, 5.941, 7.615], [9.92, 11.407, 8.283], [12.092, 10.077, 11.734], [7.736, 1.81, 6.77], [1.667, 1.036, 3.522], [13.531, 2.293, 8.877], [4.788, 12.022, 11.86], [6.98, 11.769, 5.392], [1.446, 4.802, 2.575], [5.418, 8.001, 12.106], [6.245, 4.124, 11.773], [6.234, 10.015, 8.98], [8.963, 7.841, 10.466], [0.037, 5.439, 5.925], [2.845, 5.551, 12.905], [3.638, 13.558, 6.974], [7.074, 0.42, 10.111], [0.842, 6.321, 10.008], [9.719, 3.505, 9.998], [12.636, 2.43, 4.789], [4.094, 6.893, 8.529], [9.245, 4.52, 13.678], [6.069, 0.764, 0.326], [1.544, 8.994, 12.923], [0.56, 12.94, 12.002], [12.467, 2.472, 12.584], [10.906, 13.827, 10.33], [9.233, 13.192, 13.989]]}}, "run_times": ["melt and quench on a learned NEP in LAMMPS, and an anneal on PET-MAD-S 1.6, 6 runs (100 atoms): 779 to 1,650 s each on 4 vCPUs (AMD EPYC, Intel Xeon).", "r²SCAN+rVV10 relaxation in VASP, 6 runs (100 atoms): 281 to 2,022 s each on 16 vCPUs (AMD EPYC, Intel Xeon).", "r²SCAN response to a field in VASP, 4 runs (100 atoms): 2,027 to 2,857 s each on 16 vCPUs (AMD EPYC, Intel Xeon).", "r²SCAN+rVV10 force constants in VASP, 4 runs (100 atoms): 460 to 792 s each on 16 vCPUs (AMD EPYC, Intel Xeon).", "r²SCAN+rVV10 elastic constants in VASP, 6 runs (100 atoms): 730 to 1,220 s each on 16 vCPUs (AMD EPYC, Intel Xeon).", "HSE06 levels in VASP, 4 runs (100 atoms): 141 to 367 s each on 16 vCPUs (AMD EPYC, Intel Xeon).", "r²SCAN optical spectrum in VASP, 4 runs (100 atoms): 382 to 717 s each on 16 vCPUs (AMD EPYC, Intel Xeon)."]}